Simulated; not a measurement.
{"formula": "CaPd3O4", "space_group": "Pm-3n", "property": "effective masses", "method": {"name": "HSE06 with spin–orbit coupling and without phonons, as the bare bands' conductivity masses, averaged over each edge's carriers at 300 K", "program": "dft"}, "caution": "Some of these results are doubtful; see the notes after them.", "structure": {"cell": {"a": 5.762}, "sites": [["Ca", "2a", 0, 0, 0], ["Pd", "6c", 0.25, 0, 0.5], ["O", "8e", 0.25, 0.25, 0.25]], "relaxed_in": "r²SCAN", "starting_structure": "a measured one from the Crystallography Open Database"}, "values": {"electron_mass_mₑ": 0.5, "electron_density_of_states_mass_mₑ": 0.49, "effective_density_of_conduction_states_at_300_K_per_cm3": 8.5e+18, "hole_mass_mₑ": 1.1, "hole_density_of_states_mass_mₑ": 0.89, "effective_density_of_valence_states_at_300_K_per_cm3": 2.1e+19}, "ground_state": {"method": "r²SCAN", "program": "dft", "energy_above_hull_meV_per_atom": 0, "magnetic_order": "none"}, "notes_on_the_results": {"notes": ["Electrons at 300 K, from the DFT code's levels in HSE06, with spin–orbit coupling. The sums are on a k-mesh of 8,000 points, which is filled where there are carriers. HSE06's levels were found at 27 distinct points, and give a gap of 0.26 eV. The electrons lie in one valley at Γ.", "Over all their valleys, the conductivity mass is 0.50 mₑ in all directions. The density-of-states mass is 0.49 mₑ, and so the complexity factor is 1.0, which is that mass over the conductivity mass's harmonic mean in all three directions, both unrounded, to the power 3/2. Among the calculated states within 0.1 eV of the edge, the next band lies at least 2.65 eV higher at the same wavevector.", "By our limits, HSE06 was made self-consistent on a thinned k-mesh here. In our tests such a mesh left light masses up to 7% off where the direct gap was under 0.8 eV.", "The least direct gap is only 0.26 eV. Light masses often go nearly as that gap, and then share HSE06's error in it. Their mean at 300 K can be well above the mass at the edge itself.", "Holes at 300 K, from the DFT code's levels in HSE06, with spin–orbit coupling. The sums are on a k-mesh of 13,824 points, which is filled where there are carriers. HSE06's levels were found at 96 distinct points, and give a gap of 0.26 eV. The holes lie in one valley at Γ.", "Over all their valleys, the conductivity mass is 1.06 mₑ in all directions. The density-of-states mass is 0.89 mₑ, and so the complexity factor is 0.8, which is that mass over the conductivity mass's harmonic mean in all three directions, both unrounded, to the power 3/2. Among the calculated states within 0.1 eV of the edge, the next band lies at least 0.10 eV lower at the same wavevector.", "The remaining notes are on the crystal's structure and ground state.", "The ground state's bands, in r²SCAN, touch or overlap only slightly, and that functional can close a real gap."], "on_the_method": {"known_error": "We have no test on so narrow a gap, and in our tests on 15 crystals without moments and with gaps over 1 eV, HSE06's electron masses were typically 10% from the measured ones, while holes' are less sure."}}, "run_times": {"this_property": ["HSE06 single point with band energies, 3 runs (16 atoms, 5×5×5 k-mesh): from 39 s (bands at 3 k-points) to 45 s (bands at 5 k-points) on 16 vCPUs (AMD EPYC), summing to 2.1 min.", "HSE06 single point (16 atoms, 5×5×5 k-mesh): 26 s on 16 vCPUs (AMD EPYC).", "r²SCAN single point with band energies, 2 runs (16 atoms, 32 k-points, bands at 26 k-points): 5 s each on 4 vCPUs (AMD EPYC).", "HSE06+SOC single point with band energies, 26 runs (16 atoms, 54 k-points): from 91 s (bands at 5 k-points) to 3.0 min (bands at 8 k-points) on 32 vCPUs (AMD EPYC), summing to 55 min.", "Together these used 30 vCPU-hours."]}}